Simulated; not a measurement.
{"formula": "Y4GeAsTe2", "space_group": "P2/m", "property": "optical response and colour of a metal", "method": {"name": "r²SCAN+rVV10", "program": "dft", "known_error": "In our tests on 21 metals, its reflectance near 633 nm missed the measured one by 4 percentage points in the median, but by 19 to 28 in copper, TiN and AuAl₂, and in an earlier test by 38 in VN."}, "notes": ["The spectrum is that of independent particles, without local fields or spin–orbit coupling. The free electrons' damping isn't calculated, but taken as 0.1 eV. The transitions between bands are smeared by 0.1 eV, and their lifetimes, which would smooth peaks and dips, are left out.", "A reflectance is a flat surface's at normal incidence, and the colour is that of its mirror reflection in daylight. They and ε are means over polarisations. The film is free-standing and has that mean ε, and the sunlight is AM1.5G. The sphere is far smaller than the wavelength, and a value for a range is a mean over photon energy.", "The lowest plasmon is taken as the first energy at which ε₁ rises through zero with an ε₂ under 2, or under 5 if that zero is sharp. The strongest peak of energy loss can lie far higher."], "values": {"unscreened_plasma_energy_of_free_electrons_eV": 3.48, "least_unscreened_plasma_energy_over_polarisations_eV": 3.15, "polarisation_of_plasmon_and_onset": "in the direction in which the crystal conducts best", "lowest_plasmon_eV": 0.99, "interband_onset_eV": null, "width_of_clear_window_above_plasmon_eV": 0.04, "reflectance_percent": {"450 nm": 33, "550 nm": 33, "633 nm": 35, "650 nm": 35}, "permittivity_at_633_nm": {"ε1": 7.7, "ε2": 9.0}, "interband_ε2": {"0.5 eV": 1.5, "0.75 eV": 0.39, "1 eV": 0.46, "1.25 eV": 2.0, "1.5 eV": 6.0, "2 eV": 8.8, "3 eV": 8.2, "5 eV": 10}, "colour_CIELAB": {"L*": 64, "a*": 1, "b*": 1, "C*": 2}, "sunlight_absorbed_by_an_opaque_piece_percent": 64, "daylight_through_a_10_nm_film_percent": 44, "width_of_hyperbolic_range_eV": 0.03, "absorption_of_a_small_sphere_in_water_um2_per_um3": {"400 to 700 nm": 12, "700 to 1350 nm": 6.2}, "mean_interband_ε2_from_800_to_2500_nm": 1.7}, "structure": {"cell": {"a": 7.291, "b": 4.211, "c": 7.44, "beta": 108.99}, "sites": [["Y", "2m", 0.2573, 0, 0.7806], ["Y", "2n", 0.2369, 0.5, 0.2197], ["Ge", "1a", 0, 0, 0], ["As", "1e", 0.5, 0.5, 0], ["Te", "1f", 0, 0.5, 0.5], ["Te", "1g", 0.5, 0, 0.5]], "relaxed_in": "r²SCAN+rVV10", "starting_structure": "a calculated one from the Alexandria database"}, "ground_state": {"method": "r²SCAN+rVV10", "program": "dft", "energy_above_hull_meV_per_atom": 0, "magnetic_order": "none"}, "notes_on_the_results": {"notes": ["The free electrons' plasma energy is 3.48 eV (3.7 along b, 3.6 along a and 3.1 perpendicular to the ab plane). The plasmon is given for light polarised in the direction in which the crystal conducts best. With the transitions between bands, the lowest plasmon lies at 0.99 eV, where that polarisation's ε₁ rises through zero and ε₂, with the free electrons' part, is 2.1. With such a loss a zero counts only if its width is under a fifth of its energy, and this one's width is 0.11 eV, which depends on the assumed damping.", "Up to 8 eV, the mean ε₂ of the transitions between bands has a local peak of 10 at 5.1 eV. For light polarised in the direction in which the crystal conducts best, the ε₂ of the transitions between bands is already over 1 at 0.3 eV, the lowest energy that is looked at, so no onset is given. But it falls under 1 higher up. Counting only energies below 5 eV, it stays there longest from 0.47 eV, and that stretch ends at 1.02 eV. It stays under 1 from the plasmon up to 1.02 eV, which is a clear window of 0.04 eV, less than the transitions are smeared by.", "At 633 nm, depending on the polarisation, the reflectance runs from 33 to 35%, a contrast of 2 points.", "Between 0.5 and 5 eV, a small sphere of it in water absorbs with its most prominent peak at 0.91 eV, where its cross-section for each volume is 31 μm² per μm³ and ε is −3.1 + 2.1i for the polarisation that absorbs most. By 5 eV that cross-section has risen further, to 40. The sphere's plasmon needs ε₁ near −3.5 and a small ε₂.", "From 5.46 eV to 5.94 eV, ε₁ is negative for one polarisation and positive for another, and that is the widest of several such stretches. But to count as hyperbolic it has to be larger in size than ε₂ in both, and no such range is 0.05 eV wide. Within that stretch it comes nearest at 5.61 eV, where ε is −1.1 + 10i along b and 0.92 + 8.3i nearly perpendicular to the ab plane."]}, "run_times": {"this_property": ["r²SCAN+rVV10 single point with independent-particle optics (8 atoms, 250 k-points, 80 empty bands, k·p interpolation between the k-points): 8.3 min on 16 vCPUs (AMD EPYC)."]}}